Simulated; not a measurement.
{"formula": "Ca5ZnIn4", "space_group": "P4/mmm", "property": "relaxed structure and formation energy", "method": {"name": "r²SCAN", "program": "dft", "known_error": "On alloys and other crystals with few anions or none in our tests, it missed measured formation enthalpies by 0.05 eV per atom and volumes by 1.5% on average. Its competing phases and elements may have used any of our builds. Put on one zero, their energies agreed within 0.13 meV per atom in nine of ten, but about one magnetic run in fifty ended in another state."}, "notes": ["A learned potential took the relaxation's first steps, and DFT finished it. No distortion of lower symmetry was looked for, except any that an order of spins or orbitals brings, so the crystal may be unstable against one.", "The hull is built from a list of measured and predicted phases of these elements, in the same method. Most of those were relaxed by a learned potential and then loosely by DFT, which in a few left the potential's cell as it was.", "The states at the Fermi level are averaged over about 0.1 eV.", "A label such as Ca1 counts that element's sites, in the structure's order.", "The formation energy is relative to fcc Ca, hcp Zn and tetragonal In.", "Our list of phases has no other structure of this formula, so none was compared."], "structure": {"cell": {"a": 3.793, "c": 19.136}, "sites": [["Ca", "1a", 0, 0, 0], ["Ca", "2g", 0, 0, 0.2044], ["Ca", "2g", 0, 0, 0.4082], ["Zn", "1d", 0.5, 0.5, 0.5], ["In", "2h", 0.5, 0.5, 0.1018], ["In", "2h", 0.5, 0.5, 0.3061]], "relaxed_in": "r²SCAN", "before_relaxation": {"source": "a calculated one from the Alexandria database", "space_group": "P4/mmm", "cell": {"a": 3.831, "c": 19.055}, "sites": [["Ca", "1a", 0, 0, 0], ["Ca", "2g", 0, 0, 0.2033], ["Ca", "2g", 0, 0, 0.4069], ["Zn", "1d", 0.5, 0.5, 0.5], ["In", "2h", 0.5, 0.5, 0.1016], ["In", "2h", 0.5, 0.5, 0.3048]]}}, "values": {"formation_energy_eV_per_atom": -0.509, "energy_above_hull_meV_per_atom": 18, "cohesive_energy_eV_per_atom": 2.66, "band_gap_eV": 0.0, "states_at_fermi_level_per_eV_per_atom": 0.47, "unenhanced_sommerfeld_coefficient_mJ_per_K2_per_mol_of_atoms": 1.11, "density_g_per_cm3": 4.37, "volume_Å3_per_atom": 27.53, "magnetic_order": "none", "dimensions_of_bonding": 3, "is_polar": false, "nearest_neighbours_Å": {"Ca–Zn": 3.21, "Ca–In": 3.31}, "neighbours": {"Ca1": "8 In at 3.32 Å and 6 Ca (4 at 3.79 and 2 at 3.91 Å)", "Ca2": "8 In (4 at 3.31 and 4 at 3.32 Å) and 6 Ca (4 at 3.79, 1 at 3.90 and 1 at 3.91 Å)", "Ca3": "4 Zn at 3.21 Å, 4 In at 3.32 Å and 6 Ca (1 at 3.51, 4 at 3.79 and 1 at 3.90 Å)", "Zn": "8 Ca at 3.21 Å [cube]", "In1": "8 Ca at 3.32 Å", "In2": "8 Ca (4 at 3.31 and 4 at 3.32 Å)"}, "shortest_distances_of_other_pairs_Å": {"Zn–In": 3.71, "Zn–Zn": 3.79, "In–In": 3.79}, "lowest_mixture_of_other_formulas": [{"formula": "CaIn", "space_group": "I4/mmm", "share_of_atoms": 0.7, "formation_energy_eV_per_atom": -0.586, "structure_is_from": "the Materials Project"}, {"formula": "Ca2In", "space_group": "Pnma", "share_of_atoms": 0.15, "formation_energy_eV_per_atom": -0.468, "structure_is_from": "the Materials Project"}, {"formula": "CaZn2", "space_group": "Imma", "share_of_atoms": 0.15, "formation_energy_eV_per_atom": -0.318, "structure_is_from": "the Materials Project"}], "energy_above_that_mixture_meV_per_atom": 18}, "notes_on_the_results": {"notes": ["The relaxed crystal is itself among the listed phases, one from Alexandria.", "No moments survive from a start with parallel spins."]}, "run_times": {"relaxation_and_ground_state": ["The learned potential PET-MAD, first guess at the structure, which DFT may not use (10 atoms): 12 s on 4 vCPUs (Intel Xeon).", "r²SCAN single point, 4 runs (10 atoms): from 10 s (128 k-points, light settings) to 21 s (324 k-points) on 4 vCPUs (AMD EPYC), summing to 70 s.", "r²SCAN relaxation (10 atoms, 144 k-points, 5 steps): 12 s on 16 vCPUs (AMD EPYC).", "r²SCAN single point with band energies (10 atoms, 162 k-points, bands at 111 k-points): 15 s on 16 vCPUs (AMD EPYC).", "Together these used 13 vCPU-minutes."]}}